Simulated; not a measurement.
{"formula": "Ni4Au2Ge7", "space_group": "C2/m", "property": "electric field gradients and quadrupole couplings", "method": {"name": "r²SCAN", "program": "our DFT code", "known_error": "These runs use's own PAW data, which differ from the ground state's."}, "notes": ["The gradients are for atoms at rest. Vzz is the tensor's principal value of largest size. A coupling is the size of eQVzz/h, for the isotope's tabulated quadrupole moment Q (Stone, IAEA, INDC(NDS)-0833, 2021). A site's number counts its element's sites in the structure's order.", "Spin–orbit coupling is left out, which can move the gradients at and beside Au. In our tests it moved some heavy elements' by next to nothing, and Bi's in Bi₂Se₃ by over half."], "caution": "Some of these results are doubtful; see the notes after them.", "structure": {"cell": {"a": 13.455, "b": 3.88, "c": 8.333, "beta": 111.16}, "sites": [["Ni", "4i", 0.1582, 0, 0.5934], ["Ni", "4i", 0.4995, 0, 0.1635], ["Au", "4i", 0.3149, 0, 0.8962], ["Ge", "2a", 0, 0, 0], ["Ge", "4i", 0.0025, 0, 0.3379], ["Ge", "4i", 0.335, 0, 0.2226], ["Ge", "4i", 0.3359, 0, 0.5793]], "relaxed_in": "r²SCAN", "starting_structure": "a guess, made by putting other elements into another crystal's structure, and relaxing or resizing it with learned potentials"}, "values": {"sites": {"Ni1": {"Vzz_1e21_V_per_m2": -0.68, "asymmetry": 0.62, "isotope": "61Ni", "quadrupole_coupling_size_MHz": 2.65, "highest_NQR_line_MHz": 1.41}, "Ni2": {"Vzz_1e21_V_per_m2": 1.25, "asymmetry": 0.4, "isotope": "61Ni", "quadrupole_coupling_size_MHz": 4.91, "highest_NQR_line_MHz": 2.52}, "Au": {"Vzz_1e21_V_per_m2": -22.9, "asymmetry": 0.9, "Vzz_axis": "towards a neighbouring Ni", "isotope": "197Au", "quadrupole_coupling_size_MHz": 302, "highest_NQR_line_MHz": 170}, "Ge1": {"Vzz_1e21_V_per_m2": 19.3, "asymmetry": 0.9, "isotope": "73Ge", "quadrupole_coupling_size_MHz": 91.5, "highest_NQR_line_MHz": 14.2}, "Ge2": {"Vzz_1e21_V_per_m2": -0.63, "asymmetry": 0.46, "isotope": "73Ge", "quadrupole_coupling_size_MHz": 2.98, "highest_NQR_line_MHz": 0.488}, "Ge3": {"Vzz_1e21_V_per_m2": 6.56, "asymmetry": 0.29, "isotope": "73Ge", "quadrupole_coupling_size_MHz": 31.1, "highest_NQR_line_MHz": 5.14}, "Ge4": {"Vzz_1e21_V_per_m2": 0.78, "asymmetry": 0.9, "isotope": "73Ge", "quadrupole_coupling_size_MHz": 3.69, "highest_NQR_line_MHz": 0.572}}}, "ground_state": {"method": "r²SCAN", "program": "our DFT code", "energy_above_hull_meV_per_atom": 32, "magnetic_order": "none"}, "notes_on_the_results": {"notes": ["By Löwdin's projections in our DFT code, Au's d orbitals hold 9.61 electrons, and dxy + dx²−y² − (dxz + dyz)/2 − dz² is +0.04, with z along the axis of Vzz. These counts move charge from anions to cations, so they compare only between sites with like neighbours, and to about 0.03 electron. A positive imbalance makes Vzz more positive, but uneven p orbitals, which aren't counted, often outweigh it.", "The gradient at Au is less sure than the known error says. Those of linear gold(I) were 11 to 38% too small, and those of square-planar gold(III) up to 1.9 mm/s off, most of all where the measured one is near zero.", "The gradient at Ni1 and Ni2 is less sure than the known error says. In our repeats of gradients over 0.3 × 10²¹ V/m² that passed our other checks, our DFT code's and VASP's sizes differed by over a quarter at 17 of 48 sites of Ni, against 4% of the sites of most other elements.", "At Ni1, Ni2, Ge1, Ge2, Ge3 and Ge4, a coarser mesh of k-points may change the gradient by up to a quarter, or by 0.04 × 10²¹ V/m² where it is small.", "Where the asymmetry is near 1, Vzz's sign and axis say little."]}, "run_times": {"this_property": ["Our DFT code, r²SCAN single point with electric field gradients (13 atoms, 972 k-points): 36 s on 16 vCPUs (Intel Xeon).", "Our DFT code, r²SCAN single point with electric field gradients on a coarser k-mesh as a check (13 atoms, 441 k-points): 2.0 min on 4 vCPUs (Intel Xeon).", "Our DFT code, r²SCAN single point (13 atoms, 441 k-points): 21 s on 16 vCPUs (AMD EPYC).", "Together these used 23 vCPU-minutes."]}}